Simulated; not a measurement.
{"step": "CH3CHC(O)CHCCHCHC* → CH3CHC(O)CHC* + CHCHC*", "face": "Ru(0001)", "about": "Part of a network of reactions for the thermal atomic layer deposition of Ru on itself. The slab was cut from the crystal at rev-vdW-DF2's lattice (a = 2.711, c = 4.276 Å), and is 6.4 Å thick, with its lowest 50% of atoms held. In rev-vdW-DF2's tests of this slab with Cl, CO and an adatom, a finer k-mesh than the energies' moved an energy of adsorption by up to 0.01 eV (0.5%), a wider cell (where the site was the same) by 0.01 eV (0.6%), and more held layers by 0.07 eV (3.3%), where the percentages are of those energies' mean size.", "method": "Plane-wave PAW DFT in our DFT code. rev-vdW-DF2 made the structures and vibrations, from starts that learned potentials proposed, and r²SCAN+rVV10, optB88-vdW and RPBE are single points on those structures. optB88-vdW is close kin to rev-vdW-DF2, so their agreement shows little, and RPBE has no dispersion, so it binds large fragments too weakly. A star marks what is adsorbed. Each fragment is alone in its cell on a clean face, where a film that grows is crowded and rough. Energies are electronic, with no zero-point energy unless they say so. The slab is Ru64, with its lowest 32 atoms held, in a cell of 1.02 nm² by 25 Å, with a dipole correction. Its k-mesh is 2×2 shifted for structures and 3×3 shifted for energies, which are extrapolated from a Gaussian smearing of 0.2 eV. Each energy had a search for lower electronic states. rev-vdW-DF2's also tested for a magnet, and the other methods have spin only where it found one. Wavenumbers are with the slab held still, so by the reduced mass the stretch of a bond to one of its atoms is too low, by up to about half where that atom is much the lighter. Reactants and products are each at their lowest found, and apart, from runs that aren't among those timed here. Atoms count as bonded within 1.22 times the sum of their covalent radii plus 0.1 Å, and hollows of different stacking aren't told apart.", "search": "The learned potential PET-MAD began 18 scans and 40 guesses with the bonds half made, and refined the lowest, which it also tried at 24 other places. Another learned potential climbed from 32 copies of the lowest tops. DFT tried 1 of the lowest paths, and a lower one may exist. Moves between sites and conformers are taken to be faster than the step. One calculator jumped between all these structures, which is the likely cause of any warning on its trajectory's energy.", "known_errors": ["Against 15 barriers of small molecules on Ru, Rh, Ir and NiAl, derived from measurements (three are those of functionals that match molecular beams, one of them RPBE), the mean absolute error was 0.41 eV (46% of the mean size) in rev-vdW-DF2, 0.50 (55%) in r²SCAN+rVV10, 0.35 (39%) in optB88-vdW and 0.16 (18%) in RPBE. On average rev-vdW-DF2 put the 7 from the gas 0.56 eV (77%) too low, the 5 splittings on the surface 0.29 eV (31%) too low and the 3 recombinations 0.28 eV (22%) too high. In rev-vdW-DF2, 29 differences between them of over 0.2 eV (0.87 on average) were 58% off, and 86% had the right sign. So rev-vdW-DF2 missed our pass mark (0.2 eV and 25%, with differences under 50% off and 85% right in sign). RPBE met it. Trends between faces are barely tested. No measured case had a halogen, a precursor or a large ligand, or was on Mo or a silicide.", "A random 162 steps were searched again on PET-MAD alone, about three times as hard and from another seed. In rev-vdW-DF2 its top was over 0.1 eV lower (about 14% of a typical barrier) in 24, and that much higher in 11. Only 10 of the lower ones were converged saddles that lead to the products, and those were at most 0.5 eV lower.", "As a test of the program alone, VASP made r²SCAN+rVV10 single points on the same structures for 1099 steps of smaller fragments without spin. Its barriers differed from our DFT code's by a mean 0.004 eV (0.6% of their mean size), and by at most 0.03."], "outcome": "The top is a saddle that was converged on DFT's forces, with a negative curvature along its mode. DFT relaxations from its two sides gave the structures before and after it. Those could stop at 0.05 eV/Å, so either may be a shelf and no true minimum.", "top_above_the_reactants_eV": {"rev-vdW-DF2": 1.07, "r²SCAN+rVV10": 1.1, "optB88-vdW": 1.09, "RPBE": 1.04, "range": "0.06 eV, 6% of their mean size (0.03 eV without RPBE)"}, "reaction_energy_eV": {"rev-vdW-DF2": 0.23, "r²SCAN+rVV10": 0.13, "optB88-vdW": 0.24, "RPBE": 0.17, "range": "0.11 eV, 57% of their mean size (0.11 eV without RPBE)", "signs": "agree"}, "rates": {"about": "By transition-state theory, at kT/h over the highest in free energy of the top and the two sides, with no tunnelling, diffusion or count of equivalent paths. Where two fragments meet, a constant is per site, and is to be multiplied by both coverages. The adsorbate's atoms vibrate harmonically on a rigid slab, with imaginary modes and those under 50 cm⁻¹ raised to that, which understates the entropy of what is loosely bound.", "°C": [200, 300, 400], "forward": {"rev-vdW-DF2_zero_point_change_to_the_top_eV": -0.06, "rev-vdW-DF2_prefactor_over_the_top_at_300_°C_per_s": "1.1e+13", "log10_rate_constant_per_s": {"rev-vdW-DF2": [2.2, 4.1, 5.5], "r²SCAN+rVV10": [1.9, 3.9, 5.3], "optB88-vdW": [2.0, 4.0, 5.4], "RPBE": [2.5, 4.4, 5.7], "range": [0.6, 0.5, 0.4], "range_without_RPBE": [0.3, 0.2, 0.2]}}, "backward": {"rev-vdW-DF2_zero_point_change_to_the_top_eV": -0.01, "rev-vdW-DF2_prefactor_over_the_top_at_300_°C_per_s": "8.6e+12", "log10_rate_constant_per_s": {"rev-vdW-DF2": [4.0, 5.6, 6.7], "r²SCAN+rVV10": [2.7, 4.5, 5.8], "optB88-vdW": [3.9, 5.5, 6.7], "RPBE": [3.7, 5.3, 6.5], "range": [1.3, 1.1, 0.9], "range_without_RPBE": [1.3, 1.1, 0.9]}}}, "in_rev-vdW-DF2": {"apart": {"CH3CHC(O)CHCCHCHC*": "C to 3 Ru (×2); C to 1 Ru (×5); O to 1 Ru", "CHCHC*": "C to 3 Ru; C to 1 Ru; C to 2 Ru", "CH3CHC(O)CHC*": "C to 3 Ru; C to 1 Ru (×3); O to 1 Ru"}, "along_the_path": {"before": {"eV_against_the_top_on_the_structures_mesh": -1.09, "parting_C4–C6_Å": 1.45, "bonded": "C to 3 Ru (×2); C to 1 Ru (×5); O to 1 Ru"}, "top": {"eV_against_the_top_on_the_structures_mesh": 0.0, "parting_C4–C6_Å": 2.0, "bonded": "C to 3 Ru (×2); C to 1 Ru (×4); O to 1 Ru"}, "after": {"eV_against_the_top_on_the_structures_mesh": -0.61, "parting_C4–C6_Å": 2.73, "bonded": "C to 3 Ru (×3); C to 1 Ru (×3); O to 1 Ru"}}, "at_the_top": {"bonds_to_the_slab_Å": {"C1–Ru(s)": [1.98, 2.0, 2.1], "C2–Ru(s)": [2.27], "C4–Ru(s)": [2.09], "C6–Ru(s)": [2.02, 2.1, 2.12], "C7–Ru(s)": [2.15], "O10–Ru(s)": [2.1], "C11–Ru(s)": [2.2]}, "own_bonds_Å": {"C1–C2": 1.44, "C2–C4": 1.43, "C6–C7": 1.44, "C7–C9": 1.49, "C9–O10": 1.32, "C9–C11": 1.45, "C11–C13": 1.51}, "bader_charge_e": -1.55, "bader_charges_e": {"C1": -0.49, "C2": -0.07, "C4": -0.19, "C6": -0.39, "C7": -0.11, "C9": 0.61, "O10": -1.05, "C11": -0.12, "C13": 0.03}, "work_function_eV": {"clean": 5.3, "with_it": 4.49}, "d_band_centre_of_the_bonded_atoms_when_clean_eV": -1.46, "largest_move_of_a_slab_atom_Å": 0.17, "wavenumbers_cm-1": "410i 76 119 192 206 249 258 289 305 323 361 410 436 466 488 498 514 554 566 654 674 756 760 788 863 869 972 1012 1024 1041 1124 1129 1143 1176 1235 1272 1292 1340 1342 1381 1425 2820 2909 2973 2997 3023 3037 3038", "structure_Å": "C1 0.00 0.00 1.27; C2 -0.69 -0.86 2.19; H3 -1.29 -0.49 3.03; C4 -0.52 -2.27 1.99; H5 -0.93 -2.94 2.76; C6 1.39 -2.30 1.41; C7 2.50 -2.90 2.10; H8 2.38 -3.80 2.72; C9 3.85 -2.28 2.10; O10 4.89 -3.09 2.11; C11 4.05 -0.85 2.24; H12 3.17 -0.31 2.60; C13 5.35 -0.40 2.86; H14 5.39 -0.67 3.93; H15 5.47 0.69 2.77; H16 6.23 -0.88 2.39; Ru(s) -0.06 1.60 0.10; Ru(s) 1.36 -0.81 0.04; Ru(s) -1.50 -0.86 0.07; Ru(s) -0.07 -3.18 0.17; Ru(s) 2.65 -3.20 -0.03; Ru(s) 5.35 -3.19 0.06; Ru(s) 4.01 -0.78 0.04"}}, "run_times": ["a search for a fragment's poses with the learned potential PET-MAD (80 atoms): 516 s on 16 vCPUs (AMD EPYC).", "a search for a step's saddles with the learned potential PET-MAD (80 atoms): 1,117 s on 16 vCPUs (AMD EPYC).", "rev-vdW-DF2 search for a saddle and its ends in our DFT code, with the learned potential PET-MAD choosing the steps (80 atoms): 378 s on 16 vCPUs (AMD EPYC).", "rev-vdW-DF2 relaxation of a slab in our DFT code (64 atoms): 29 s on 16 vCPUs (AMD EPYC).", "rev-vdW-DF2 single point on a slab in our DFT code, with a search for lower electronic states, 3 runs (64 to 80 atoms): 18 to 409 s each on 16 vCPUs (AMD EPYC).", "r²SCAN+rVV10 single point on a slab in our DFT code, with a search for lower electronic states, 2 runs (64 to 80 atoms): 115 to 174 s each on 16 vCPUs (AMD EPYC).", "optB88-vdW single point on a slab in our DFT code, with a search for lower electronic states, 2 runs (64 to 80 atoms): 35 to 66 s each on 16 vCPUs (AMD EPYC).", "RPBE single point on a slab in our DFT code, with a search for lower electronic states, 2 runs (64 to 80 atoms): 31 to 50 s each on 16 vCPUs (AMD EPYC).", "searches for saddles and their ends with a learned potential, and not DFT (80 atoms): 19 s on one shared H100.", "rev-vdW-DF2 force constants of an adsorbate by finite differences in our DFT code, 3 runs (80 atoms): 547 to 749 s each on 16 vCPUs (AMD EPYC)."]}